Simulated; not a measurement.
{"material": "amorphous Hf₄₀Ta₃₅Ba₂₅ oxide", "nominal_atomic_percent": {"Ba": 8.55, "Hf": 13.68, "O": 65.81, "Ta": 11.97}, "how_its_cells_were_made": "The learned potential PET-MAD-S 1.6 cooled 6 melts of about 101 atoms (starting temperature 4500 K) at 98 to 99 K/ps, with its pressure corrected to DFT's, to 45% of their starting temperature, and then to 300 K in a few ps. VASP, in r²SCAN+rVV10 without spin, then relaxed each glass's atoms and volume at 0 K. Springs kept the hot anions from pairing. So fast a quench leaves more disorder than a real glass has, and the composition may really crystallise or unmix.", "cell": "Number 5 of 6. One cell's values scatter about the glass's.", "atoms_in_the_cell": {"Ba": 9, "Hf": 14, "O": 67, "Ta": 12}, "structure": {"method": "A learned potential's quench, last relaxed in r²SCAN+rVV10 by our DFT code.", "cubic_cell_side_angstrom": 11.531, "positions_angstrom": {"Ba": [[3.75, 0.82, 9.05], [2.14, 3.15, 3.01], [1.21, 11.23, 1.39], [8.87, 6.84, 5.81], [10.08, 8.07, 9.5], [0.71, 9.85, 5.46], [3.52, 8.4, 2.72], [7.63, 7.73, 1.2], [9.31, 4.26, 1.79]], "Hf": [[8.02, 2.8, 5.64], [6.25, 2.41, 2.99], [5.04, 4.88, 0.64], [5.13, 11.21, 1.45], [4.65, 3.26, 5.59], [4.05, 6.79, 6.37], [5.68, 3.77, 8.58], [8.35, 1.17, 8.51], [5.39, 9.63, 7.15], [9.74, 11.33, 11.19], [2.32, 8.38, 8.83], [6.74, 10.27, 10.33], [6.6, 2.07, 11.25], [2.44, 4.54, 8.03]], "O": [[5.91, 1.74, 4.88], [5.89, 6.24, 11.13], [3.08, 5.0, 0.68], [7.51, 6.57, 3.67], [1.11, 1.31, 9.68], [1.27, 7.07, 10.16], [7.2, 4.04, 4.17], [0.48, 9.05, 2.75], [11.36, 5.77, 6.69], [8.43, 1.89, 3.66], [4.94, 7.32, 4.61], [2.2, 6.54, 7.56], [9.45, 5.65, 8.16], [9.55, 10.69, 4.68], [10.1, 0.25, 9.05], [6.51, 1.97, 9.05], [7.92, 0.55, 10.5], [9.57, 9.1, 6.95], [9.65, 11.18, 1.72], [3.9, 3.13, 7.63], [11.25, 7.39, 4.73], [2.72, 4.85, 5.79], [6.18, 9.69, 0.61], [6.95, 8.27, 9.66], [3.45, 10.38, 1.15], [10.62, 3.85, 9.5], [0.11, 4.54, 0.41], [9.74, 3.87, 5.68], [6.87, 1.12, 1.54], [3.53, 8.75, 7.16], [8.66, 9.67, 10.96], [5.36, 0.45, 11.04], [1.7, 2.29, 0.62], [4.45, 1.38, 2.62], [7.0, 9.46, 5.76], [8.88, 3.03, 7.87], [5.14, 3.46, 10.6], [6.45, 3.27, 6.78], [4.41, 5.49, 8.43], [0.78, 0.14, 7.21], [0.8, 3.49, 7.43], [4.05, 7.78, 9.79], [5.3, 10.58, 3.41], [3.28, 1.94, 5.01], [5.74, 7.53, 7.4], [9.98, 6.85, 2.1], [11.38, 10.34, 10.77], [4.58, 11.19, 6.23], [7.01, 5.23, 9.02], [1.38, 6.87, 1.41], [8.25, 3.24, 10.85], [6.49, 3.66, 1.34], [9.05, 5.94, 11.05], [10.58, 1.76, 0.04], [5.25, 6.21, 2.18], [4.75, 3.95, 3.58], [5.32, 5.25, 5.8], [2.63, 10.87, 4.02], [7.59, 10.79, 8.07], [0.87, 5.44, 3.65], [2.36, 7.52, 5.11], [1.82, 4.27, 9.93], [0.49, 9.14, 8.19], [8.49, 0.92, 6.4], [5.23, 10.26, 8.96], [11.34, 1.21, 3.39], [2.29, 10.33, 9.44]], "Ta": [[1.5, 5.69, 11.43], [4.16, 0.24, 4.44], [0.06, 7.27, 2.81], [1.19, 6.1, 5.4], [10.58, 4.14, 7.43], [5.65, 6.97, 9.34], [9.69, 0.5, 3.35], [0.51, 2.69, 10.83], [8.45, 10.4, 6.35], [0.53, 11.03, 8.87], [5.89, 5.75, 3.94], [8.8, 4.69, 9.77]]}}, "density": {"method": "The volume that VASP's r²SCAN+rVV10 gave after the learned potential's quench.", "known_error": "It was 4% from the measured density (root mean square) in 45 oxide glasses and dense films.", "g_per_cm3": 7.56}, "thermal_conductivity": {"method": "Calculated by the harmonic theory of Allen and Feldman, in r²SCAN+rVV10 without spin, by our plane-wave PAW DFT code. That relaxed the cell's atoms again at its volume, to 0.003 eV/Å, and found its force constants by perturbation theory, at 500 eV and Γ. They were interpolated to 4×4×4 wavevectors, with the long-ranged forces of the Born charges. A mode's diffusivity sums its couplings to the others by the heat flux, and we gave that sum's delta function a Gaussian's standard deviation of 0.99 meV, which is four spacings of the lower half of the modes. The modes have Bose–Einstein statistics, and the structure is frozen at every temperature. Anharmonicity, the long free paths of sound waves, any electrons' heat and a film's interfaces are left out.", "known_error": "It usually reads low, and it failed its check on films. For about 55 bulk oxide glasses at room temperature, it gave a median 0.8 of the measured value, and 0.65 to 1.1 for eight in ten. About a quarter of those were measured as diffusivities, which we multiplied by our own heat capacities. For 19 oxide and nitride films the median was 0.8 too, but that range was 0.5 to 1.6, and it predicted the changes between one laboratory's films no better than assuming none. In–Zn and In–Ga–Zn oxides read 0.45 to 0.75, and no oxide of Hf or Zr could be checked. Other temperatures are nearly unchecked, and the cold values can be much lower still, as Si₃N₄'s was at 100 K.", "at_300_k_w_per_m_k": 0.565, "along_x_y_and_z_at_300_k_w_per_m_k": [0.551, 0.531, 0.615], "by_temperature_w_per_m_k": {"100 K": 0.307, "150 K": 0.401, "200 K": 0.473, "250 K": 0.526, "300 K": 0.565, "400 K": 0.615, "500 K": 0.644, "600 K": 0.661}}, "dielectric_response": {"method": "Perturbation theory in r²SCAN+rVV10 by our DFT code, on a shifted 2×2×2 mesh, with the ions' part from the harmonic modes at Γ. One soft mode can dominate that part in a cell.", "known_error": "These weren't themselves checked against measurements. In 356 oxide cells both constants were a median 2% above those of a method in VASP, whose static constant erred by about 25% against measured oxides. That one was 1.6 to 1.8 times too high for five of nine films with much La or Zr, and only 0.4 to 0.6 of the four highest measured constants, those of Nb₂O₅, SrTa₂O₆, LaLuO₃ and a bismuth borate.", "electronic_dielectric_constant": 3.81, "static_dielectric_constant": 16.0, "mean_born_charges_e": {"Ba": 2.86, "Hf": 4.82, "O": -2.33, "Ta": 5.22}}, "run_times": ["r²SCAN+rVV10 relaxation, perturbation theory with a field and Allen–Feldman sums in our DFT code (102 atoms): 916 s on 16 vCPUs (AMD EPYC)."]}